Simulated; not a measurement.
{"material": "amorphous Al₁O₀.₃₃N₀.₇₈ on monolayer MoS₂", "family": "amorphous insulators on monolayer channels", "design": {"channel": "MoS2", "host": "Al", "guest": null, "share": 0.3, "nitrogen": 0.7}, "what": "one periodic stack of amorphous Al₁O₀.₃₃N₀.₇₈ and monolayer MoS₂, with two interfaces", "formula": "Al72Mo12H8N58O25S24", "method": "A stack is periodic, with one perfect trigonal prismatic sheet of 12 formula units between the two faces of a film of the insulator. The film was melted and quenched alone by the learned potential PET-MAD, with every mass set to 25 u, and four hydrogens on each face, which extra anions balance (two H₂O in an oxide). Restraints kept it within 21 Å, the anions apart, and each hydrogen on an anion near its face. That potential, with D3's dispersion, laid the sheet on the film and set the stack's height. Then r²SCAN+rVV10 relaxed its atoms for up to about eight steps at Γ, and r²SCAN at one other k-point lined up the sheet and the film's middle by the potentials at their atoms. The insulator's edges are medians over 6 cells of the glass alone, which PET-MAD quenched and r²SCAN relaxed. They are from PBE0 with 1/ε∞ of exact exchange, in one snapshot of PET-MAD's zero-point and 300 K vibrations. The sheet is cut from the 2H crystal, as r²SCAN+rVV10 relaxes that. Its edges are the free sheet's in HSE06, each moved as spin–orbit coupling moves r²SCAN's. The code is our DFT code, but for the crystal, the spin–orbit shifts and the glass's ε∞, which are VASP's.", "check_against_measurements": {"summary": "This method failed its check, against 20 barriers for holes by photoemission on MoS₂ and WS₂ of one or more layers. A change of insulator was 1.31 eV off (root mean square), where 0.5 was allowed and predicting no change gives 1.28. The values were 1.0 eV off, and the worst, one each of TiO₂ and ZnO, 2.5 eV. Three changes of channel on silica were 0.95 eV off, against 0.57. Six conduction edges by internal photoemission were from 0.4 eV too low to 1.4 eV too high. These figures are from before hydrogen was tethered to the anions in the melt. The channel's gap, which the barrier for electrons subtracts, is unchecked, as are the density, the permittivity and the bonds.", "properties": {}}, "caveats": ["The barriers rest on the dipoles of the film's faces, which the potential and the assumed amount of hydrogen set, and the standard errors leave that out. The potential feels no long-range field, and nothing keeps a film unpolarised. So a stack's barriers are for the film's middle, between faces whose own can differ by 2 eV. An insulator that is grown on a sheet may meet it quite differently, and its screening of the sheet's gap isn't included.", "A stack has a gap if r²SCAN gives it over 0.3 eV at its one k-point. The others are averaged in, and the mean is unsound if they are the majority.", "By our own rule, a cell is partly crystallised if its cations' strongest Bragg peak is over half a perfect crystal's. Glassy ones have 0.15 to 0.4 of it, and some lie between.", "The hybrid's gaps of these glasses can miss those of real films by about 2 eV either way. Silica's is 9.9 eV against a measured 8.9 (Afanas'ev and Stesmans, 2000).", "The quick quench leaves defects in some films, such as molecules of water, or silicon with under four anions."], "this_stack": {"electron_barrier_ev": 1.579, "hole_barrier_ev": 0.693, "r2scan_gap_at_one_k_point_ev": 1.059}, "mean_of_all_stacks": {"electron_barrier_ev": 1.55, "hole_barrier_ev": 0.725, "percent_with_a_gap": 93.75}, "partly_crystallised": false, "strongest_bragg_peak_of_the_cations": 0.404, "closest_pair_across_without_hydrogen": {"atoms": "S–O", "angstrom": 2.81}, "hydrogens_on_no_anion": 0, "oxygens_with_two_or_more_hydrogens": 0, "quench_ps": 14.7, "structure_from_learned_potential": {"lattice_angstrom": [[11.0, 0.0, 0.0], [-5.5, 9.526, 0.0], [0.0, 0.0, 26.167]], "sites_fractional": [["Mo", 0.1425, 0.6581, 0.0631], ["S", 0.8107, 0.3267, 0.0031], ["S", 0.809, 0.3246, 0.1218], ["Mo", 0.309, 0.9914, 0.0631], ["S", 0.977, 0.6592, 0.0034], ["S", 0.9758, 0.658, 0.1226], ["Mo", 0.1429, 0.1584, 0.0632], ["S", 0.8123, 0.8253, 0.0036], ["S", 0.8103, 0.8271, 0.1222], ["Mo", 0.308, 0.4913, 0.0641], ["S", 0.9783, 0.1601, 0.003], ["S", 0.976, 0.1587, 0.1221], ["Mo", 0.4751, 0.8249, 0.0622], ["S", 0.1436, 0.492, 0.0041], ["S", 0.1411, 0.4916, 0.123], ["Mo", 0.4756, 0.3248, 0.0633], ["S", 0.1429, 0.9914, 0.0039], ["S", 0.1433, 0.9924, 0.1228], ["Mo", 0.6428, 0.6596, 0.0627], ["S", 0.3099, 0.3269, 0.0045], ["S", 0.3091, 0.3247, 0.123], ["Mo", 0.811, 0.9929, 0.0619], ["S", 0.4726, 0.6554, 0.0042], ["S", 0.4767, 0.6602, 0.1226], ["Mo", 0.6429, 0.1594, 0.0616], ["S", 0.308, 0.8248, 0.0032], ["S", 0.3096, 0.825, 0.1224], ["Mo", 0.8099, 0.4922, 0.0627], ["S", 0.4744, 0.1581, 0.0033], ["S", 0.4771, 0.1582, 0.1221], ["Mo", 0.9776, 0.8255, 0.0634], ["S", 0.6411, 0.4913, 0.0039], ["S", 0.6434, 0.4943, 0.1217], ["Mo", 0.9767, 0.3254, 0.0628], ["S", 0.6429, 0.9915, 0.0022], ["S", 0.6433, 0.9943, 0.1199], ["N", 0.9121, 0.5379, 0.6473], ["Al", 0.7214, 0.3923, 0.8672], ["Al", 0.5589, 0.7514, 0.7089], ["N", 0.2015, 0.1688, 0.8864], ["Al", 0.937, 0.4035, 0.4263], ["N", 0.2467, 0.8623, 0.5603], ["N", 0.0436, 0.8154, 0.8519], ["Al", 0.5816, 0.0143, 0.264], ["Al", 0.0863, 0.0491, 0.4599], ["O", 0.724, 0.0985, 0.4967], ["O", 0.8131, 0.2917, 0.8797], ["N", 0.4202, 0.7115, 0.5434], ["Al", 0.458, 0.8938, 0.7893], ["Al", 0.7757, 0.8954, 0.6549], ["Al", 0.366, 0.072, 0.7352], ["N", 0.786, 0.2135, 0.4094], ["O", 0.5236, 0.0603, 0.3784], ["O", 0.0853, 0.5434, 0.5566], ["Al", 0.0454, 0.1438, 0.8529], ["Al", 0.5647, 0.4103, 0.7099], ["O", 0.908, 0.052, 0.6273], ["Al", 0.4266, 0.7142, 0.464], ["N", 0.7343, 0.4475, 0.3346], ["O", 0.1058, 0.897, 0.4592], ["Al", 0.1482, 0.7224, 0.8436], ["Al", 0.9212, 0.5367, 0.5776], ["N", 0.9152, 0.7033, 0.7402], ["N", 0.578, 0.5835, 0.7298], ["Al", 0.0226, 0.3217, 0.7653], ["Al", 0.7485, 0.3652, 0.2739], ["N", 0.2908, 0.3992, 0.3692], ["O", 0.0835, 0.7349, 0.258], ["Al", 0.559, 0.022, 0.6684], ["N", 0.038, 0.1983, 0.7182], ["N", 0.9943, 0.2467, 0.3261], ["Al", 0.2445, 0.7023, 0.5352], ["Al", 0.7464, 0.7021, 0.5732], ["N", 0.2421, 0.3776, 0.547], ["Al", 0.2712, 0.8952, 0.4528], ["O", 0.7173, 0.5447, 0.8916], ["N", 0.8904, 0.523, 0.8297], ["O", 0.0677, 0.8361, 0.6299], ["O", 0.9728, 0.9612, 0.279], ["N", 0.7721, 0.7084, 0.2647], ["Al", 0.7954, 0.1498, 0.3425], ["N", 0.2259, 0.707, 0.6719], ["O", 0.5741, 0.0328, 0.5754], ["Al", 0.392, 0.9074, 0.347], ["Al", 0.5979, 0.0566, 0.4407], ["O", 0.3, 0.0762, 0.804], ["O", 0.6597, 0.3967, 0.2266], ["N", 0.3978, 0.9094, 0.2775], ["N", 0.0999, 0.0585, 0.3811], ["Al", 0.2423, 0.859, 0.6379], ["N", 0.2556, 0.8171, 0.7886], ["O", 0.5765, 0.5494, 0.5664], ["O", 0.9355, 0.4477, 0.2577], ["Al", 0.4952, 0.6033, 0.7895], ["O", 0.7955, 0.7467, 0.6389], ["N", 0.3941, 0.0305, 0.6563], ["Al", 0.9002, 0.5635, 0.3717], ["N", 0.2417, 0.572, 0.28], ["O", 0.9272, 0.219, 0.5564], ["Al", 0.4718, 0.4781, 0.4039], ["Al", 0.1206, 0.9346, 0.788], ["Al", 0.0632, 0.4359, 0.2968], ["Al", 0.7678, 0.1313, 0.8464], ["Al", 0.5616, 0.8533, 0.5812], ["Al", 0.6057, 0.2558, 0.3614], ["N", 0.0565, 0.5071, 0.3681], ["Al", 0.7638, 0.7254, 0.7532], ["O", 0.592, 0.3999, 0.4935], ["Al", 0.0901, 0.3844, 0.5717], ["Al", 0.7314, 0.9183, 0.4886], ["Al", 0.3568, 0.1995, 0.8523], ["Al", 0.7793, 0.4985, 0.4948], ["Al", 0.9359, 0.2072, 0.6611], ["N", 0.719, 0.7259, 0.8236], ["N", 0.6752, 0.9359, 0.2342], ["N", 0.8298, 0.1743, 0.7797], ["Al", 0.2461, 0.4812, 0.858], ["N", 0.7334, 0.8647, 0.555], ["Al", 0.0714, 0.5334, 0.6703], ["Al", 0.0671, 0.8508, 0.5606], ["Al", 0.4428, 0.2334, 0.4712], ["N", 0.0556, 0.4977, 0.7421], ["N", 0.4736, 0.2938, 0.3971], ["Al", 0.7201, 0.6137, 0.3278], ["Al", 0.9681, 0.7906, 0.2808], ["N", 0.4147, 0.5353, 0.4644], ["N", 0.9181, 0.031, 0.4785], ["Al", 0.4064, 0.1997, 0.637], ["Al", 0.2356, 0.3703, 0.4752], ["O", 0.011, 0.0244, 0.8], ["Al", 0.2421, 0.6841, 0.7408], ["N", 0.681, 0.1861, 0.2987], ["Al", 0.37, 0.5791, 0.3301], ["Al", 0.2464, 0.7391, 0.2646], ["O", 0.0816, 0.0256, 0.5501], ["N", 0.7652, 0.3721, 0.5534], ["Al", 0.7785, 0.8857, 0.272], ["N", 0.5939, 0.9543, 0.8458], ["Al", 0.8919, 0.175, 0.4606], ["Al", 0.8561, 0.6707, 0.8472], ["Al", 0.9288, 0.7116, 0.6689], ["Al", 0.2782, 0.2217, 0.3893], ["N", 0.4404, 0.0537, 0.4758], ["Al", 0.6039, 0.8098, 0.3746], ["Al", 0.7444, 0.1931, 0.556], ["N", 0.4139, 0.2024, 0.5582], ["N", 0.0602, 0.3391, 0.4493], ["Al", 0.7038, 0.201, 0.7407], ["N", 0.4325, 0.7198, 0.761], ["Al", 0.2153, 0.678, 0.3944], ["Al", 0.8937, 0.526, 0.7577], ["N", 0.7189, 0.3794, 0.7335], ["N", 0.5853, 0.3628, 0.6407], ["N", 0.2573, 0.718, 0.4642], ["Al", 0.5935, 0.6038, 0.8818], ["N", 0.4214, 0.5066, 0.8489], ["Al", 0.1857, 0.1641, 0.6984], ["N", 0.879, 0.5238, 0.4395], ["N", 0.5961, 0.869, 0.4417], ["N", 0.2575, 0.2148, 0.4643], ["Al", 0.9226, 0.04, 0.5575], ["Al", 0.7124, 0.8711, 0.8647], ["O", 0.1717, 0.0033, 0.7235], ["N", 0.5853, 0.8609, 0.6511], ["N", 0.2264, 0.8515, 0.3811], ["Al", 0.8958, 0.0473, 0.7558], ["Al", 0.243, 0.2063, 0.5668], ["N", 0.8865, 0.6713, 0.5448], ["N", 0.7652, 0.8819, 0.7257], ["Al", 0.4248, 0.5434, 0.5383], ["Al", 0.9876, 0.4331, 0.8578], ["Al", 0.1096, 0.3561, 0.3797], ["O", 0.8605, 0.0483, 0.8734], ["O", 0.6315, 0.7557, 0.9144], ["N", 0.243, 0.2048, 0.6348], ["N", 0.0789, 0.3273, 0.8341], ["N", 0.4003, 0.7382, 0.3678], ["Al", 0.9789, 0.0642, 0.3331], ["Al", 0.0736, 0.8747, 0.3866], ["Al", 0.7479, 0.3664, 0.6614], ["N", 0.753, 0.1932, 0.6661], ["N", 0.5404, 0.2577, 0.8618], ["Al", 0.5832, 0.3764, 0.5676], ["N", 0.9232, 0.7345, 0.3508], ["N", 0.1619, 0.5831, 0.8745], ["N", 0.5263, 0.0432, 0.7431], ["O", 0.3975, 0.2508, 0.7211], ["O", 0.055, 0.3802, 0.6376], ["N", 0.7659, 0.9605, 0.3389], ["Al", 0.4155, 0.0347, 0.548], ["N", 0.5716, 0.6255, 0.3566], ["H", 0.6163, 0.3348, 0.1983], ["H", 0.7217, 0.6462, 0.2341], ["H", 0.6328, 0.8816, 0.2016], ["H", 0.9774, 0.5488, 0.2484], ["H", 0.5399, 0.9318, 0.8797], ["H", 0.0713, 0.8886, 0.8802], ["H", 0.5372, 0.165, 0.8537], ["H", 0.216, 0.2072, 0.9225]]}, "structure_after_r2scan": {"lattice_angstrom": [[11.0, 0.0, 0.0], [-5.5, 9.526, 0.0], [0.0, 0.0, 26.167]], "sites_fractional": [["Mo", 0.1115, 0.7016, 0.0649], ["S", 0.7791, 0.3698, 0.0042], ["S", 0.7795, 0.3689, 0.1233], ["Mo", 0.2786, 0.0354, 0.0652], ["S", 0.9455, 0.7027, 0.005], ["S", 0.9443, 0.7003, 0.1248], ["Mo", 0.1116, 0.2017, 0.0653], ["S", 0.7806, 0.8702, 0.006], ["S", 0.7799, 0.869, 0.1245], ["Mo", 0.2784, 0.5362, 0.0653], ["S", 0.9459, 0.2016, 0.005], ["S", 0.9452, 0.2027, 0.1249], ["Mo", 0.445, 0.8688, 0.0647], ["S", 0.1124, 0.5359, 0.0052], ["S", 0.1112, 0.5351, 0.1248], ["Mo", 0.4449, 0.369, 0.065], ["S", 0.1113, 0.0344, 0.0058], ["S", 0.1124, 0.0355, 0.1252], ["Mo", 0.612, 0.7031, 0.0648], ["S", 0.2779, 0.3693, 0.0054], ["S", 0.2784, 0.3691, 0.1248], ["Mo", 0.7794, 0.0361, 0.0652], ["S", 0.4448, 0.702, 0.0052], ["S", 0.4453, 0.703, 0.1249], ["Mo", 0.612, 0.2029, 0.0639], ["S", 0.2781, 0.8688, 0.0051], ["S", 0.2783, 0.8679, 0.1247], ["Mo", 0.7782, 0.5355, 0.0643], ["S", 0.4438, 0.2021, 0.005], ["S", 0.4463, 0.2027, 0.1244], ["Mo", 0.9459, 0.8686, 0.0655], ["S", 0.6101, 0.5359, 0.0053], ["S", 0.6124, 0.5363, 0.1243], ["Mo", 0.9457, 0.3688, 0.0644], ["S", 0.6125, 0.0351, 0.0048], ["S", 0.6116, 0.0375, 0.124], ["N", 0.9186, 0.5257, 0.6471], ["Al", 0.7307, 0.3798, 0.8696], ["Al", 0.5666, 0.7401, 0.7092], ["N", 0.2116, 0.1601, 0.8869], ["Al", 0.9443, 0.3955, 0.4249], ["N", 0.2542, 0.8531, 0.56], ["N", 0.0518, 0.803, 0.8526], ["Al", 0.5869, 0.009, 0.2619], ["Al", 0.0935, 0.0412, 0.4578], ["O", 0.732, 0.089, 0.4945], ["O", 0.8235, 0.2802, 0.8818], ["N", 0.4268, 0.7017, 0.5426], ["Al", 0.4669, 0.8825, 0.7899], ["Al", 0.7834, 0.8853, 0.6552], ["Al", 0.3742, 0.0604, 0.7357], ["N", 0.793, 0.2061, 0.408], ["O", 0.5315, 0.0519, 0.3764], ["O", 0.0925, 0.5333, 0.5559], ["Al", 0.0541, 0.1326, 0.8534], ["Al", 0.5724, 0.3989, 0.7103], ["O", 0.9131, 0.0419, 0.6269], ["Al", 0.434, 0.705, 0.4646], ["N", 0.7409, 0.4408, 0.3337], ["O", 0.1134, 0.89, 0.4566], ["Al", 0.1587, 0.7121, 0.844], ["Al", 0.9281, 0.5261, 0.5772], ["N", 0.9227, 0.6912, 0.7402], ["N", 0.5868, 0.5738, 0.7299], ["Al", 0.03, 0.3102, 0.766], ["Al", 0.7517, 0.3597, 0.2722], ["N", 0.2975, 0.3918, 0.3664], ["O", 0.0885, 0.7287, 0.2553], ["Al", 0.567, 0.011, 0.6702], ["N", 0.0458, 0.1875, 0.7187], ["N", 0.9998, 0.2393, 0.3238], ["Al", 0.2508, 0.693, 0.5342], ["Al", 0.7531, 0.6927, 0.5725], ["N", 0.2487, 0.366, 0.5465], ["Al", 0.2776, 0.8866, 0.451], ["O", 0.7262, 0.5326, 0.8938], ["N", 0.8958, 0.5092, 0.8307], ["O", 0.0757, 0.8239, 0.6303], ["O", 0.9774, 0.9539, 0.2767], ["N", 0.7764, 0.7013, 0.2628], ["Al", 0.8012, 0.1438, 0.3406], ["N", 0.2335, 0.6949, 0.6723], ["O", 0.5819, 0.0238, 0.5735], ["Al", 0.3987, 0.8995, 0.345], ["Al", 0.6045, 0.0479, 0.4389], ["O", 0.309, 0.065, 0.8048], ["O", 0.6604, 0.3915, 0.2254], ["N", 0.4029, 0.9035, 0.2753], ["N", 0.1062, 0.0512, 0.3788], ["Al", 0.2509, 0.848, 0.6384], ["N", 0.2646, 0.8057, 0.7891], ["O", 0.5834, 0.5386, 0.5659], ["O", 0.9381, 0.4407, 0.2559], ["Al", 0.5059, 0.5926, 0.7903], ["O", 0.8036, 0.7375, 0.6382], ["N", 0.4026, 0.0195, 0.6574], ["Al", 0.9073, 0.5564, 0.3704], ["N", 0.2459, 0.5643, 0.2774], ["O", 0.9338, 0.209, 0.5555], ["Al", 0.4765, 0.4707, 0.4019], ["Al", 0.1292, 0.9239, 0.7889], ["Al", 0.0674, 0.4289, 0.295], ["Al", 0.7769, 0.1198, 0.8482], ["Al", 0.5688, 0.8445, 0.5809], ["Al", 0.6109, 0.2487, 0.3596], ["N", 0.0628, 0.499, 0.3663], ["Al", 0.7722, 0.7143, 0.7536], ["O", 0.5994, 0.389, 0.4925], ["Al", 0.0965, 0.3739, 0.5713], ["Al", 0.7377, 0.9102, 0.4873], ["Al", 0.3667, 0.1905, 0.8523], ["Al", 0.7869, 0.4892, 0.4941], ["Al", 0.9429, 0.1963, 0.6616], ["N", 0.7258, 0.712, 0.8246], ["N", 0.6812, 0.9321, 0.2317], ["N", 0.8382, 0.1629, 0.7812], ["Al", 0.2553, 0.4704, 0.8583], ["N", 0.7403, 0.8555, 0.5538], ["Al", 0.0783, 0.5218, 0.6705], ["Al", 0.0742, 0.8412, 0.5613], ["Al", 0.4496, 0.2257, 0.4691], ["N", 0.062, 0.486, 0.7425], ["N", 0.4797, 0.2864, 0.395], ["Al", 0.7267, 0.6067, 0.3264], ["Al", 0.9725, 0.7835, 0.2786], ["N", 0.4202, 0.5257, 0.4635], ["N", 0.9252, 0.0216, 0.4771], ["Al", 0.4146, 0.1882, 0.6372], ["Al", 0.2415, 0.3595, 0.4746], ["O", 0.0199, 0.0135, 0.8006], ["Al", 0.2506, 0.6724, 0.7411], ["N", 0.6858, 0.1808, 0.2967], ["Al", 0.3748, 0.5709, 0.3273], ["Al", 0.251, 0.7324, 0.2628], ["O", 0.0882, 0.0159, 0.5503], ["N", 0.7727, 0.3625, 0.5519], ["Al", 0.7827, 0.8789, 0.27], ["N", 0.603, 0.9427, 0.8467], ["Al", 0.899, 0.1654, 0.458], ["Al", 0.8635, 0.6579, 0.8485], ["Al", 0.9353, 0.6996, 0.6689], ["Al", 0.2844, 0.2145, 0.3873], ["N", 0.4469, 0.0455, 0.4742], ["Al", 0.6082, 0.8014, 0.3728], ["Al", 0.7515, 0.1834, 0.5535], ["N", 0.4202, 0.1921, 0.5583], ["N", 0.0673, 0.3296, 0.4471], ["Al", 0.7124, 0.1902, 0.7421], ["N", 0.4411, 0.7082, 0.7617], ["Al", 0.2234, 0.6705, 0.3929], ["Al", 0.9005, 0.5142, 0.7586], ["N", 0.7257, 0.368, 0.7343], ["N", 0.5934, 0.3514, 0.6407], ["N", 0.2657, 0.7104, 0.4628], ["Al", 0.6012, 0.5898, 0.8832], ["N", 0.4298, 0.4936, 0.8492], ["Al", 0.196, 0.155, 0.6997], ["N", 0.8878, 0.5172, 0.4385], ["N", 0.6015, 0.8595, 0.4402], ["N", 0.2646, 0.2062, 0.4615], ["Al", 0.9291, 0.0305, 0.5568], ["Al", 0.7191, 0.8576, 0.8657], ["O", 0.1797, 0.9925, 0.7244], ["N", 0.5931, 0.8507, 0.651], ["N", 0.2334, 0.8436, 0.3793], ["Al", 0.9043, 0.0363, 0.7565], ["Al", 0.2501, 0.196, 0.5684], ["N", 0.8943, 0.6618, 0.5444], ["N", 0.7729, 0.8713, 0.7261], ["Al", 0.4315, 0.5329, 0.5376], ["Al", 0.9961, 0.4219, 0.8584], ["Al", 0.1166, 0.3484, 0.3775], ["O", 0.8689, 0.0346, 0.8745], ["O", 0.6364, 0.7414, 0.9153], ["N", 0.2518, 0.1947, 0.636], ["N", 0.088, 0.3167, 0.8347], ["N", 0.4066, 0.7311, 0.3644], ["Al", 0.9848, 0.0575, 0.3307], ["Al", 0.0812, 0.8677, 0.3844], ["Al", 0.7551, 0.3542, 0.6625], ["N", 0.7607, 0.1816, 0.6683], ["N", 0.5491, 0.2462, 0.8636], ["Al", 0.5903, 0.3655, 0.5673], ["N", 0.9299, 0.7273, 0.3488], ["N", 0.1709, 0.5722, 0.8752], ["N", 0.5347, 0.0325, 0.7441], ["O", 0.4049, 0.2401, 0.7223], ["O", 0.0615, 0.3688, 0.6373], ["N", 0.7709, 0.9538, 0.3366], ["Al", 0.4225, 0.0254, 0.5465], ["N", 0.5782, 0.6182, 0.3551], ["H", 0.5808, 0.3186, 0.2078], ["H", 0.7233, 0.637, 0.2331], ["H", 0.6364, 0.877, 0.1994], ["H", 0.9818, 0.5416, 0.2463], ["H", 0.547, 0.919, 0.8802], ["H", 0.0802, 0.8768, 0.8807], ["H", 0.5449, 0.1533, 0.8551], ["H", 0.2287, 0.2053, 0.922]]}, "definitions": "The barrier for holes is the channel's valence edge less the insulator's, and that for electrons is the insulator's conduction edge less the channel's. By our own rule, the glass's valence edge passes over one filled level for every 20 anions, which in oxides usually puts it 0.2 to 0.7 eV under the highest, and with nitrogen can put it further. Its conduction edge passes over up to as many empty levels that are spread over fewer than ten atoms.", "run_times": ["r²SCAN and HSE06 on the channel in our DFT code, 2 runs (3 to 12 atoms): 8 to 30 s each on 16 vCPUs (AMD EPYC, Intel Xeon).", "melt, quench and vibrations of the glass with PET-MAD, 6 runs (135 atoms): 2,981 to 3,969 s each on 4 vCPUs (AMD EPYC).", "r²SCAN relaxation of the glass in our DFT code, 6 runs (135 atoms): 101 to 313 s each on 16 vCPUs (AMD EPYC, Intel Xeon).", "levels of the glass in our DFT code, once with HSE06 and twice with dielectric-dependent PBE0, 6 runs (135 atoms): 125 to 267 s each on 16 vCPUs (AMD EPYC).", "melt and quench of the film with PET-MAD, 16 runs (163 atoms): 945 to 3,179 s each on 4 vCPUs (AMD EPYC, Intel Xeon).", "relaxation of the sheet on the film with PET-MAD and D3, 16 runs (199 atoms): 350 to 1,351 s each on 4 vCPUs (AMD EPYC, Intel Xeon).", "r²SCAN+rVV10 relaxation of the stack in our DFT code, 16 runs (199 atoms): 61 to 206 s each on 16 vCPUs (AMD EPYC, Intel Xeon)."]}